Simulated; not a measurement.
{"formula": "LiSrH3", "space_group": "Pm-3m", "property": "orbital make-up of the electronic states", "method": {"name": "r²SCAN, with Löwdin's projections of the states", "program": "our DFT code", "known_error": "In our tests on 61 crystals, our DFT code and VASP agreed within 0.05 eV on a centre and 1 point on a share nine times in ten, but another choice of orbitals often changes a share by 10 to 60% of itself, and typically moves a centre by 0.1 eV, or by 0.3 for an early metal's d and 0.7 for a metal's p."}, "notes": ["Our DFT code projects the states on free atoms' orbitals, made orthogonal by Löwdin's method, and our own script averages over energy, so counts and shares are approximate.", "A shell's centre is the mean energy of the middle 80% of its filled states, over all its element's atoms, and its marks are the means around their 10% and 90% points. Its count includes its share of the bonds, so a formally empty shell has one too.", "Energies are from the valence-band top, and states are counted down to −12 eV. A shell may have gaps between its marks, so its centre is a mean and needn't be a level. Weight in a distant band can pull a mark far out, and the centre too.", "The shares of the highest filled and the lowest empty state are means over any states that are degenerate with them. Those within 0.3 eV can differ, since a flatter band nearby can outweigh that state.", "The rest of the states lies in shells that aren't named, such as most elements' outer s, or in no orbital, as between the atoms. Most metals' empty p shells aren't projected on, so their neighbours' counts and shares take in part of that weight.", "The empty d shell of Sr is projected on for the shares, and not for the counts.", "The d shell of Sr is wide enough to take in part of the neighbours' states, so its weight in the filled states can be too high.", "The remaining notes are on the crystal's structure and ground state.", "The gap in r²SCAN is typically 20 to 30% too narrow, by our tests."], "caution": "The crystal's structure or ground state is in some doubt; see the notes after the results.", "structure": {"cell": {"a": 3.795}, "sites": [["Li", "1a", 0, 0, 0], ["Sr", "1b", 0.5, 0.5, 0.5], ["H", "3d", 0.5, 0, 0]], "relaxed_in": "r²SCAN", "starting_structure": "a calculated one from the Alexandria database"}, "values": {"filled_shells": {"H 1s": {"electrons_per_atom": 1.6, "centre_eV": -2.53, "lower_mark_eV": -4.1, "upper_mark_eV": -1.1}}, "shares_within_0.3_eV_of_the_valence_band_top_percent": {"H 1s": 92, "Sr 4d": 7, "the rest": 1}, "shares_within_0.3_eV_of_the_conduction_band_bottom_percent": {"Sr 4d": 78, "H 1s": 2, "the rest": 20}, "shares_of_the_highest_filled_state_percent": {"H 1s": 99, "the rest": 1}, "shares_of_the_lowest_empty_state_percent": {"Sr 4d": 78, "the rest": 22}}, "ground_state": {"method": "r²SCAN", "program": "our DFT code", "energy_above_hull_meV_per_atom": 0, "magnetic_order": "none"}, "notes_on_the_results": {"notes": ["The remaining notes are on the crystal's structure and ground state.", "Learned potentials relaxed some other structures of this formula and put them higher, and DFT didn't calculate them, so one may still be lower."]}, "run_times": {"this_property": ["Our DFT code, r²SCAN single point with density of states, 2 runs (5 atoms, 7×7×7 k-mesh, 15×15×15 k-mesh for the density of states): 4 s each on 4 vCPUs (Intel Xeon).", "Of these, the runs added for the analysis of the shells (methods run: r²SCAN) used 16 vCPU-seconds.", "Of these, the runs added for the analysis of the band edges (methods run: r²SCAN) used 16 vCPU-seconds.", "A calculation may also rest on runs that weren't added for it."]}}